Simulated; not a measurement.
{"formula": "GdMnO3", "space_group": "Pnma", "property": "relaxed structure and ground state", "method": {"name": "PBE0", "program": "dft", "in_general": "The crystal is relaxed with density functional theory in a plane-wave PAW code, using PBE0, a hybrid functional with a quarter of exact exchange, with spin. DFT starts from a learned potential's guess (PET-MAD or PET-OMat) where that lies near the starting structure, and from the starting structure too where the guess goes far. A few collinear magnetic orders are tried wherever a moment survives, and the relaxation keeps the starting symmetry unless such an order lowers it. All this is at 0 K, for perfectly ordered crystals, without zero-point energy, spin–orbit coupling, a Hubbard U or long-range dispersion forces. Here r²SCAN relaxes each crystal first and searches its magnetic orders. PBE0 then relaxes it again on a coarser k-mesh, and its energy is corrected to the usual mesh by the change that r²SCAN shows between the two. In HSE06, where we tested it, that leaves an error of about 2 meV per atom in an insulator, and up to 20 in a metal. Where both functionals give a crystal no moments and a gap of over 0.15 eV, and r²SCAN shows that the coarser mesh displaces its structure, that is corrected in the same way."}, "structure": {"cell": {"a": 5.906, "b": 7.387, "c": 5.329}, "sites": [["Gd", "4c", 0.0828, 0.25, 0.484], ["Mn", "4a", 0, 0, 0], ["O", "4c", 0.4665, 0.25, 0.6055], ["O", "8d", 0.1707, 0.5508, 0.7073]], "relaxed_in": "PBE0", "starting_structure": "a measured one from the Crystallography Open Database", "before_relaxation": {"space_group": "Pnma", "cell": {"a": 5.866, "b": 7.431, "c": 5.318}, "sites": [["Gd", "4c", 0.0807, 0.25, 0.4834], ["Mn", "4a", 0, 0, 0], ["O", "4c", 0.471, 0.25, 0.603], ["O", "8d", 0.1754, 0.5508, 0.7057]]}}, "values": {"volume_Å3_per_atom": 11.63, "density_g_per_cm3": 7.43, "formation_energy_eV_per_atom": -2.805, "band_gap_eV": 2.95, "least_direct_gap_eV": 2.95, "magnetic_order": "ferrimagnetic", "net_spin_moment_μB_per_formula_unit": 3.0, "largest_atomic_spin_moment_μB": 6.87}, "measured": ["Measured at an unlisted temperature: a = 5.866 Å, b = 7.431 Å and c = 5.318 Å (Mori et al., Materials Letters 54, 238, 2002; COD 1531806). The relaxed volume is 0.3% larger. In the measured cell, the relaxed fractional coordinates put every atom within 0.03 Å of its measured place."], "notes_on_the_results": {"notes": ["Relaxed GdMnO₃: space group Pnma, 20 atoms in the primitive cell, 11.63 Å³ per atom, 7.43 g/cm³", "Neighbours: Gd has 8 O at 2.29 to 2.57 Å [1 more O at 3.22 Å]. Mn has 6 O (2 at 1.89, 2 at 1.94 and 2 at 2.27 Å) [MnO₆ octahedron, uneven bonds, angles 86 to 94°]. O1 has 2 Mn at 1.94 Å (144° apart) and 2 Gd at 2.29 and 2.36 Å. O2 has 2 Mn at 1.89 and 2.27 Å and 3 Gd (1 at 2.33, 1 at 2.54 and 1 at 2.57 Å). The shortest Gd–Mn distance is 3.08 Å, Mn–Mn 3.69 Å and Gd–Gd 3.82 Å.", "Formation energy: −2.805 eV per atom, from ferromagnetic hcp Gd (space group P6_3/mmc), antiferromagnetic δ-Mn (space group Im-3m, not its usual form) and O₂ molecules.", "Magnetism: ferrimagnetic, with a net moment of 3.00 μB per formula unit (μ₀M = 0.601 T). Spins are opposed in all of the Gd–Mn pairs at 3.08 Å and in all at 3.21 Å. The pairs of Mn spins that O bridges at over 140° are Mn–O–Mn at 3.69 Å (144°) and 3.98 Å (146°). The moments within atomic spheres, whose radii are about 0.4 of each atom's shortest bond and so grow with it, are Gd 6.87, Mn −3.29, O2 −0.07 μB. r²SCAN searched the magnetic orders from 37 collinear starts, and its best with opposed spins was then relaxed in PBE0, as were parallel spins. In PBE0 it lies 11.0 meV per Gd or Mn atom below them. In r²SCAN itself, the best order with opposed spins lies 13.8 meV per Gd or Mn atom below parallel spins. The parallel state has little or no gap there.", "r²SCAN had relaxed the crystal to 11.58 Å³ per atom.", "Band gap (PBE0): 2.95 eV, direct, at a point near k = (0, 0, 0.17). Both edges belong to the minority spin. On this structure r²SCAN's gap is 0.51 eV, and direct. Here k is in the reciprocal axes of the conventional cell."]}, "run_times": {"this_calculation": ["r²SCAN single point, 8 runs (20 atoms, spin-polarised): from 27 s (32 k-points) to 51 s (72 k-points, light settings) on 4 vCPUs (Intel Xeon), summing to 5.3 min.", "r²SCAN single point, 40 runs (spin-polarised): from 6 s (20 atoms, 72 k-points, light settings) to 72 s (40 atoms, 96 k-points) on 16 vCPUs, summing to 11 min.", "r²SCAN relaxation, 2 runs (spin-polarised): 19 s (20 atoms, 72 k-points, 6 steps) and 1.9 min (40 atoms, 36 k-points, 5 steps) on 16 vCPUs (AMD EPYC).", "PBE0 single point, 3 runs (20 atoms, spin-polarised): from 47 s (36 k-points) to 1.8 min (32 k-points) on 16 vCPUs (Intel Xeon), summing to 3.9 min.", "PBEsol+U single point, 4 runs (20 atoms, 18 k-points, spin-polarised): 7 to 20 s each on 4 vCPUs (Intel Xeon), summing to 54 s.", "PBEsol+U search for the lowest filling of the orbitals, 2 runs (20 atoms, 18 k-points, spin-polarised, light settings): 20 to 41 s each on 4 vCPUs (Intel Xeon).", "PBE0 single point, 2 runs (20 atoms, 32 k-points, spin-polarised): 4.2 to 4.4 min each on 16 vCPUs (Intel Xeon).", "PBE0 relaxation, 2 runs (20 atoms, 32 k-points, spin-polarised): 4.5 min (6 steps) and 5.6 min (5 steps) on 16 vCPUs (Intel Xeon).", "r²SCAN single point with band energies, 2 runs (20 atoms, 160 k-points, spin-polarised): 17 s (bands at 9 k-points) and 22 s (bands at 127 k-points) on 16 vCPUs (Intel Xeon).", "PBE0 single point with band energies (20 atoms, 36 k-points, bands at 2 k-points, spin-polarised): 2.2 min on 16 vCPUs (Intel Xeon).", "Together these used 11 vCPU-hours."]}}